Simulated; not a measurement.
{"formula": "Mn13Al4Sb2Si2O28", "space_group": "C2/m", "property": "infrared spectrum", "method": {"name": "r²SCAN+U (U = 1.7 eV on Mn), from the harmonic vibrations at Γ and the Born charges, with those charges from Berry phases, and with the electronic permittivity in HSE06", "program": "dft", "known_error": "In our tests of r²SCAN on 200 measured infrared and Raman lines of 41 crystals, half of the frequencies were within 1.6% and nine in ten within 7%, soft ones worst, but no intensity was compared with a measurement; none of those tests was on a magnet."}, "notes": ["In our tests HSE06's electronic permittivity was 5% below the measured one in MnO, and 7 to 25% below PBEsol+U's in four oxides.", "By symmetry, the optical modes are 36Ag + 36Bg, seen in Raman spectra alone; and 33Au + 39Bu, seen in infrared spectra alone.", "Only a few kinds of bond are examined in naming a mode's motion, so it may also stretch others.", "The magnetic order has less symmetry than the atoms, and the modes are averaged over its domains, so any splitting that it causes is left out.", "The lines are at their harmonic, transverse frequencies. Stability away from Γ wasn't calculated. Intensities are areas, averaged over directions and for a mole of the formula as it's written. A relative one has the largest as 100, and is null where symmetry forbids the line. Brackets give the direction of the field that is absorbed. Only the main shares of the kinetic energy are given.", "The values leave out spin–orbit coupling.", "The remaining notes are on the crystal's structure and ground state.", "In our tests on oxides of divalent Mn or Ni, the gap in r²SCAN with a U was mostly too narrow, by up to 1.8 eV.", "r²SCAN+U can choose the wrong magnetic order, or give one to a crystal that really has none."], "caution": "Some of these results are doubtful; see the notes after them.", "structure": {"cell": {"a": 5.576, "b": 22.897, "c": 9.106, "beta": 100.77}, "sites": [["Mn", "2a", 0, 0, 0], ["Mn", "4g", 0, 0.2873, 0], ["Mn", "4g", 0, 0.4273, 0], ["Mn", "8j", 0.2166, 0.1455, 0.6435], ["Mn", "8j", 0.2229, 0.4297, 0.6515], ["Al", "8j", 0.2366, 0.2849, 0.6814], ["Sb", "4g", 0, 0.1411, 0], ["Si", "4i", 0.2361, 0, 0.6894], ["O", "4i", 0.0589, 0, 0.3522], ["O", "4i", 0.3129, 0, 0.8717], ["O", "8j", 0.0826, 0.2748, 0.3533], ["O", "8j", 0.1537, 0.4413, 0.3791], ["O", "8j", 0.1692, 0.1516, 0.3997], ["O", "8j", 0.1883, 0.2072, 0.1184], ["O", "8j", 0.1936, 0.0778, 0.1151], ["O", "8j", 0.2381, 0.3547, 0.1206]], "relaxed_in": "r²SCAN+U (U = 1.7 eV on Mn)", "starting_structure": "a calculated one from the Materials Project"}, "values": {"infrared_active_lines": 72, "strongest_line_cm-1": 821, "its_intensity_km_per_mol": 1833, "total_intensity_km_per_mol": 31024, "highest_polar_longitudinal_frequency_cm-1": 971, "lines": [{"frequency_cm-1": 78, "symmetry": "Bg", "relative_intensity": null, "raman_active": true, "kinetic_energy": "Mn 65%, Sb 19%"}, {"frequency_cm-1": 90, "symmetry": "Bu (⊥ b)", "relative_intensity": 0, "raman_active": false, "kinetic_energy": "Mn 70%, O 19%"}, {"frequency_cm-1": 92, "symmetry": "Bu (⊥ b)", "relative_intensity": 1, "raman_active": false, "kinetic_energy": "Mn 65%, O 18%"}, {"frequency_cm-1": 95, "symmetry": "Bg", "relative_intensity": null, "raman_active": true, "kinetic_energy": "Mn 39%, Sb 36%, O 25%"}, {"frequency_cm-1": 101, "symmetry": "Bg", "relative_intensity": null, "raman_active": true, "kinetic_energy": "Mn 85%"}, {"frequency_cm-1": 102, "symmetry": "Au (∥ b)", "relative_intensity": 0, "raman_active": false, "kinetic_energy": "Mn 59%, O 19%, Sb 16%"}, {"frequency_cm-1": 104, "symmetry": "Bu (⊥ b)", "relative_intensity": 0, "raman_active": false, "kinetic_energy": "Mn 59%, O 24%"}, {"frequency_cm-1": 105, "symmetry": "Bu (⊥ b)", "relative_intensity": 5, "raman_active": false, "kinetic_energy": "Mn 78%, O 16%"}, {"frequency_cm-1": 108, "symmetry": "Bg", "relative_intensity": null, "raman_active": true, "kinetic_energy": "Mn 64%, O 23%"}, {"frequency_cm-1": 113, "symmetry": "Ag", "relative_intensity": null, "raman_active": true, "kinetic_energy": "Mn 67%, O 20%"}, {"frequency_cm-1": 120, "symmetry": "Bg", "relative_intensity": null, "raman_active": true, "kinetic_energy": "Mn 68%, O 18%"}, {"frequency_cm-1": 128, "symmetry": "Bg", "relative_intensity": null, "raman_active": true, "kinetic_energy": "Mn 73%, Sb 16%"}, {"frequency_cm-1": 130, "symmetry": "Bu (⊥ b)", "relative_intensity": 3, "raman_active": false, "kinetic_energy": "Mn 49%, Sb 30%, O 16%"}, {"frequency_cm-1": 134, "symmetry": "Ag", "relative_intensity": null, "raman_active": true, "kinetic_energy": "Mn 38%, Sb 30%, O 25%"}, {"frequency_cm-1": 135, "symmetry": "Au (∥ b)", "relative_intensity": 0, "raman_active": false, "kinetic_energy": "Mn 86%"}, {"frequency_cm-1": 141, "symmetry": "Bu (⊥ b)", "relative_intensity": 6, "raman_active": false, "kinetic_energy": "Mn 67%, O 20%"}, {"frequency_cm-1": 145, "symmetry": "Ag", "relative_intensity": null, "raman_active": true, "kinetic_energy": "Mn 68%, O 17%"}, {"frequency_cm-1": 146, "symmetry": "Bg", "relative_intensity": null, "raman_active": true, "kinetic_energy": "Mn 77%, O 19%"}, {"frequency_cm-1": 150, "symmetry": "Bu (⊥ b)", "relative_intensity": 8, "raman_active": false, "kinetic_energy": "Mn 87%"}, {"frequency_cm-1": 155, "symmetry": "Au (∥ b)", "relative_intensity": 0, "raman_active": false, "kinetic_energy": "Mn 88%"}, {"frequency_cm-1": 158, "symmetry": "Au (∥ b)", "relative_intensity": 0, "raman_active": false, "kinetic_energy": "Mn 78%"}, {"frequency_cm-1": 159, "symmetry": "Ag", "relative_intensity": null, "raman_active": true, "kinetic_energy": "Mn 70%, O 19%"}, {"frequency_cm-1": 164, "symmetry": "Bu (⊥ b)", "relative_intensity": 19, "raman_active": false, "kinetic_energy": "Mn 51%, O 40%"}, {"frequency_cm-1": 164, "symmetry": "Bg", "relative_intensity": null, "raman_active": true, "kinetic_energy": "Mn 77%"}, {"frequency_cm-1": 166, "symmetry": "Bu (⊥ b)", "relative_intensity": 12, "raman_active": false, "kinetic_energy": "Mn 77%, O 16%"}, {"frequency_cm-1": 174, "symmetry": "Ag", "relative_intensity": null, "raman_active": true, "kinetic_energy": "Mn 76%, O 15%"}, {"frequency_cm-1": 174, "symmetry": "Bg", "relative_intensity": null, "raman_active": true, "kinetic_energy": "Mn 69%, O 24%"}, {"frequency_cm-1": 176, "symmetry": "Au (∥ b)", "relative_intensity": 2, "raman_active": false, "kinetic_energy": "Mn 82%"}, {"frequency_cm-1": 177, "symmetry": "Ag", "relative_intensity": null, "raman_active": true, "kinetic_energy": "Mn 66%, Sb 19%"}, {"frequency_cm-1": 189, "symmetry": "Au (∥ b)", "relative_intensity": 2, "raman_active": false, "kinetic_energy": "Mn 86%"}, {"frequency_cm-1": 191, "symmetry": "Bg", "relative_intensity": null, "raman_active": true, "kinetic_energy": "Mn 55%, O 28%"}, {"frequency_cm-1": 191, "symmetry": "Ag", "relative_intensity": null, "raman_active": true, "kinetic_energy": "O 66%"}, {"frequency_cm-1": 194, "symmetry": "Bu (⊥ b)", "relative_intensity": 3, "raman_active": false, "kinetic_energy": "Mn 65%, O 20%"}, {"frequency_cm-1": 195, "symmetry": "Ag", "relative_intensity": null, "raman_active": true, "kinetic_energy": "Mn 76%, O 19%"}, {"frequency_cm-1": 202, "symmetry": "Ag", "relative_intensity": null, "raman_active": true, "kinetic_energy": "Mn 74%, O 16%"}, {"frequency_cm-1": 203, "symmetry": "Au (∥ b)", "relative_intensity": 0, "raman_active": false, "kinetic_energy": "Mn 82%"}, {"frequency_cm-1": 205, "symmetry": "Bu (⊥ b)", "relative_intensity": 6, "raman_active": false, "kinetic_energy": "O 71%, Mn 17%"}, {"frequency_cm-1": 210, "symmetry": "Bu (⊥ b)", "relative_intensity": 26, "raman_active": false, "kinetic_energy": "Mn 57%, O 35%"}, {"frequency_cm-1": 212, "symmetry": "Bg", "relative_intensity": null, "raman_active": true, "kinetic_energy": "Mn 54%, O 23%, Sb 17%"}, {"frequency_cm-1": 218, "symmetry": "Au (∥ b)", "relative_intensity": 0, "raman_active": false, "kinetic_energy": "Mn 73%, O 16%"}, {"frequency_cm-1": 222, "symmetry": "Ag", "relative_intensity": null, "raman_active": true, "kinetic_energy": "Mn 51%, O 40%"}, {"frequency_cm-1": 222, "symmetry": "Bu (⊥ b)", "relative_intensity": 2, "raman_active": false, "kinetic_energy": "Mn 70%, O 23%"}, {"frequency_cm-1": 223, "symmetry": "Bg", "relative_intensity": null, "raman_active": true, "kinetic_energy": "Mn 46%, O 44%"}, {"frequency_cm-1": 229, "symmetry": "Bu (⊥ b)", "relative_intensity": 48, "raman_active": false, "kinetic_energy": "O 48%, Mn 30%"}, {"frequency_cm-1": 233, "symmetry": "Au (∥ b)", "relative_intensity": 39, "raman_active": false, "kinetic_energy": "Mn 65%, O 20%"}, {"frequency_cm-1": 237, "symmetry": "Bu (⊥ b)", "relative_intensity": 7, "raman_active": false, "kinetic_energy": "Mn 53%, Sb 23%, O 21%"}, {"frequency_cm-1": 237, "symmetry": "Bg", "relative_intensity": null, "raman_active": true, "kinetic_energy": "O 60%, Mn 26%"}, {"frequency_cm-1": 244, "symmetry": "Ag", "relative_intensity": null, "raman_active": true, "kinetic_energy": "O 49%, Mn 19%, Al 18%"}, {"frequency_cm-1": 247, "symmetry": "Bg", "relative_intensity": null, "raman_active": true, "kinetic_energy": "O 66%, Mn 25%"}, {"frequency_cm-1": 252, "symmetry": "Au (∥ b)", "relative_intensity": 36, "raman_active": false, "kinetic_energy": "O 58%, Al 21%, Mn 15%"}, {"frequency_cm-1": 253, "symmetry": "Bu (⊥ b)", "relative_intensity": 7, "raman_active": false, "kinetic_energy": "O 61%, Mn 25%"}, {"frequency_cm-1": 255, "symmetry": "Ag", "relative_intensity": null, "raman_active": true, "kinetic_energy": "Mn 43%, Al 27%, O 27%"}, {"frequency_cm-1": 264, "symmetry": "Ag", "relative_intensity": null, "raman_active": true, "kinetic_energy": "Mn 45%, O 39%"}, {"frequency_cm-1": 264, "symmetry": "Au (∥ b)", "relative_intensity": 0, "raman_active": false, "kinetic_energy": "O 81%"}, {"frequency_cm-1": 267, "symmetry": "Bg", "relative_intensity": null, "raman_active": true, "kinetic_energy": "O 54%, Mn 40%"}, {"frequency_cm-1": 268, "symmetry": "Au (∥ b)", "relative_intensity": 3, "raman_active": false, "kinetic_energy": "O 81%, Mn 15%"}, {"frequency_cm-1": 273, "symmetry": "Bu (⊥ b)", "relative_intensity": 45, "raman_active": false, "kinetic_energy": "O 63%, Mn 27%"}, {"frequency_cm-1": 277, "symmetry": "Bu (⊥ b)", "relative_intensity": 17, "raman_active": false, "kinetic_energy": "Mn 47%, O 40%"}, {"frequency_cm-1": 279, "symmetry": "Bg", "relative_intensity": null, "raman_active": true, "kinetic_energy": "O 62%, Mn 15%"}, {"frequency_cm-1": 289, "symmetry": "Bg", "relative_intensity": null, "raman_active": true, "kinetic_energy": "O 79%"}, {"frequency_cm-1": 291, "symmetry": "Ag", "relative_intensity": null, "raman_active": true, "kinetic_energy": "O 85%"}, {"frequency_cm-1": 293, "symmetry": "Au (∥ b)", "relative_intensity": 0, "raman_active": false, "kinetic_energy": "O 47%, Al 25%, Mn 21%"}, {"frequency_cm-1": 304, "symmetry": "Au (∥ b)", "relative_intensity": 8, "raman_active": false, "kinetic_energy": "O 73%, Mn 18%"}, {"frequency_cm-1": 308, "symmetry": "Bg", "relative_intensity": null, "raman_active": true, "kinetic_energy": "O 55%, Mn 29%"}, {"frequency_cm-1": 310, "symmetry": "Bu (⊥ b)", "relative_intensity": 4, "raman_active": false, "kinetic_energy": "O 81%"}, {"frequency_cm-1": 313, "symmetry": "Ag", "relative_intensity": null, "raman_active": true, "kinetic_energy": "O 86%"}, {"frequency_cm-1": 317, "symmetry": "Au (∥ b)", "relative_intensity": 80, "raman_active": false, "kinetic_energy": "O 60%, Mn 21%"}, {"frequency_cm-1": 330, "symmetry": "Bg", "relative_intensity": null, "raman_active": true, "kinetic_energy": "O 52%, Al 24%"}, {"frequency_cm-1": 331, "symmetry": "Bu (⊥ b)", "relative_intensity": 33, "raman_active": false, "kinetic_energy": "O 71%, Mn 20%"}, {"frequency_cm-1": 338, "symmetry": "Ag", "relative_intensity": null, "raman_active": true, "kinetic_energy": "O 82%"}, {"frequency_cm-1": 340, "symmetry": "Bu (⊥ b)", "relative_intensity": 56, "raman_active": false, "kinetic_energy": "O 76%, Mn 19%"}, {"frequency_cm-1": 347, "symmetry": "Bg", "relative_intensity": null, "raman_active": true, "kinetic_energy": "O 83%"}, {"frequency_cm-1": 353, "symmetry": "Au (∥ b)", "relative_intensity": 1, "raman_active": false, "kinetic_energy": "O 83%"}, {"frequency_cm-1": 356, "symmetry": "Ag", "relative_intensity": null, "raman_active": true, "kinetic_energy": "O 86%"}, {"frequency_cm-1": 364, "symmetry": "Bg", "relative_intensity": null, "raman_active": true, "kinetic_energy": "O 72%"}, {"frequency_cm-1": 365, "symmetry": "Bu (⊥ b)", "relative_intensity": 43, "raman_active": false, "kinetic_energy": "O 59%, Al 22%"}, {"frequency_cm-1": 367, "symmetry": "Ag", "relative_intensity": null, "raman_active": true, "kinetic_energy": "O 77%"}, {"frequency_cm-1": 374, "symmetry": "Au (∥ b)", "relative_intensity": 2, "raman_active": false, "kinetic_energy": "O 85%"}, {"frequency_cm-1": 376, "symmetry": "Au (∥ b)", "relative_intensity": 56, "raman_active": false, "kinetic_energy": "O 86%"}, {"frequency_cm-1": 379, "symmetry": "Bu (⊥ b)", "relative_intensity": 70, "raman_active": false, "kinetic_energy": "O 67%, Sb 16%"}, {"frequency_cm-1": 386, "symmetry": "Bg", "relative_intensity": null, "raman_active": true, "kinetic_energy": "O 77%, Sb 15%"}, {"frequency_cm-1": 394, "symmetry": "Ag", "relative_intensity": null, "raman_active": true, "kinetic_energy": "O 64%, Al 23%"}, {"frequency_cm-1": 395, "symmetry": "Bu (⊥ b)", "relative_intensity": 39, "raman_active": false, "kinetic_energy": "O 80%"}, {"frequency_cm-1": 402, "symmetry": "Au (∥ b)", "relative_intensity": 0, "raman_active": false, "kinetic_energy": "O 83%"}, {"frequency_cm-1": 404, "symmetry": "Ag", "relative_intensity": null, "raman_active": true, "kinetic_energy": "O 76%"}, {"frequency_cm-1": 407, "symmetry": "Bg", "relative_intensity": null, "raman_active": true, "kinetic_energy": "O 86%"}, {"frequency_cm-1": 412, "symmetry": "Au (∥ b)", "relative_intensity": 5, "raman_active": false, "kinetic_energy": "O 72%, Al 20%"}, {"frequency_cm-1": 416, "symmetry": "Bu (⊥ b)", "relative_intensity": 23, "raman_active": false, "kinetic_energy": "O 82%"}, {"frequency_cm-1": 419, "symmetry": "Au (∥ b)", "relative_intensity": 9, "raman_active": false, "kinetic_energy": "O 74%"}, {"frequency_cm-1": 421, "symmetry": "Bg", "relative_intensity": null, "raman_active": true, "kinetic_energy": "O 83%"}, {"frequency_cm-1": 422, "symmetry": "Ag", "relative_intensity": null, "raman_active": true, "kinetic_energy": "O 82%"}, {"frequency_cm-1": 424, "symmetry": "Bu (⊥ b)", "relative_intensity": 56, "raman_active": false, "kinetic_energy": "O 87%"}, {"frequency_cm-1": 427, "symmetry": "Bg", "relative_intensity": null, "raman_active": true, "kinetic_energy": "O 79%"}, {"frequency_cm-1": 437, "symmetry": "Bg", "relative_intensity": null, "raman_active": true, "kinetic_energy": "O 77%, Al 17%"}, {"frequency_cm-1": 452, "symmetry": "Ag", "relative_intensity": null, "raman_active": true, "kinetic_energy": "O 94%"}, {"frequency_cm-1": 453, "symmetry": "Bg", "relative_intensity": null, "raman_active": true, "kinetic_energy": "O 91%"}, {"frequency_cm-1": 456, "symmetry": "Bu (⊥ b)", "relative_intensity": 64, "raman_active": false, "kinetic_energy": "O 61%, Al 32%"}, {"frequency_cm-1": 458, "symmetry": "Au (∥ b)", "relative_intensity": 0, "raman_active": false, "kinetic_energy": "O 92%"}, {"frequency_cm-1": 462, "symmetry": "Bu (⊥ b)", "relative_intensity": 24, "raman_active": false, "kinetic_energy": "O 74%, Si 19%"}, {"frequency_cm-1": 467, "symmetry": "Ag", "relative_intensity": null, "raman_active": true, "kinetic_energy": "O 85%"}, {"frequency_cm-1": 476, "symmetry": "Au (∥ b)", "relative_intensity": 32, "raman_active": false, "kinetic_energy": "O 90%"}, {"frequency_cm-1": 483, "symmetry": "Bu (⊥ b)", "relative_intensity": 20, "raman_active": false, "kinetic_energy": "O 87%"}, {"frequency_cm-1": 490, "symmetry": "Au (∥ b)", "relative_intensity": 0, "raman_active": false, "kinetic_energy": "O 94%"}, {"frequency_cm-1": 503, "symmetry": "Ag", "relative_intensity": null, "raman_active": true, "kinetic_energy": "O 89%"}, {"frequency_cm-1": 504, "symmetry": "Bg", "relative_intensity": null, "raman_active": true, "kinetic_energy": "O 80%, Al 16%"}, {"frequency_cm-1": 506, "symmetry": "Ag", "relative_intensity": null, "raman_active": true, "kinetic_energy": "O 82%"}, {"frequency_cm-1": 517, "symmetry": "Bu (⊥ b)", "relative_intensity": 18, "raman_active": false, "kinetic_energy": "O 74%, Si 22%"}, {"frequency_cm-1": 518, "symmetry": "Ag", "relative_intensity": null, "raman_active": true, "kinetic_energy": "O 74%"}, {"frequency_cm-1": 523, "symmetry": "Au (∥ b)", "relative_intensity": 5, "raman_active": false, "kinetic_energy": "O 78%, Al 17%"}, {"frequency_cm-1": 528, "symmetry": "Ag", "relative_intensity": null, "raman_active": true, "kinetic_energy": "O 77%, Si 17%"}, {"frequency_cm-1": 537, "symmetry": "Bu (⊥ b)", "relative_intensity": 37, "raman_active": false, "kinetic_energy": "O 65%, Al 32%"}, {"frequency_cm-1": 538, "symmetry": "Bg", "relative_intensity": null, "raman_active": true, "kinetic_energy": "O 84%"}, {"frequency_cm-1": 559, "symmetry": "Au (∥ b)", "relative_intensity": 14, "raman_active": false, "kinetic_energy": "O 89%"}, {"frequency_cm-1": 569, "symmetry": "Ag", "relative_intensity": null, "raman_active": true, "kinetic_energy": "O 92%"}, {"frequency_cm-1": 576, "symmetry": "Au (∥ b)", "relative_intensity": 34, "raman_active": false, "kinetic_energy": "O 84%"}, {"frequency_cm-1": 577, "symmetry": "Ag", "relative_intensity": null, "raman_active": true, "kinetic_energy": "O 75%, Al 19%"}, {"frequency_cm-1": 583, "symmetry": "Bg", "relative_intensity": null, "raman_active": true, "kinetic_energy": "O 86%"}, {"frequency_cm-1": 595, "symmetry": "Bu (⊥ b)", "relative_intensity": 16, "raman_active": false, "kinetic_energy": "O 89%"}, {"frequency_cm-1": 598, "symmetry": "Bg", "relative_intensity": null, "raman_active": true, "kinetic_energy": "O 86%"}, {"frequency_cm-1": 610, "symmetry": "Bu (⊥ b)", "relative_intensity": 44, "raman_active": false, "kinetic_energy": "O 91%"}, {"frequency_cm-1": 634, "symmetry": "Au (∥ b)", "relative_intensity": 10, "raman_active": false, "kinetic_energy": "O 94%"}, {"frequency_cm-1": 644, "symmetry": "Ag", "relative_intensity": null, "raman_active": true, "kinetic_energy": "O 93%"}, {"frequency_cm-1": 652, "symmetry": "Bg", "relative_intensity": null, "raman_active": true, "kinetic_energy": "Al 54%, O 45%"}, {"frequency_cm-1": 662, "symmetry": "Au (∥ b)", "relative_intensity": 24, "raman_active": false, "kinetic_energy": "Al 56%, O 44%"}, {"frequency_cm-1": 676, "symmetry": "Bg", "relative_intensity": null, "raman_active": true, "kinetic_energy": "O 77%, Al 22%"}, {"frequency_cm-1": 692, "symmetry": "Bu (⊥ b)", "relative_intensity": 77, "raman_active": false, "kinetic_energy": "O 85%"}, {"frequency_cm-1": 723, "symmetry": "Bg", "relative_intensity": null, "raman_active": true, "kinetic_energy": "O 76%, Al 24%"}, {"frequency_cm-1": 735, "symmetry": "Au (∥ b)", "relative_intensity": 61, "raman_active": false, "kinetic_energy": "O 87%"}, {"frequency_cm-1": 740, "symmetry": "Au (∥ b)", "relative_intensity": 21, "raman_active": false, "kinetic_energy": "O 77%, Al 22%"}, {"frequency_cm-1": 751, "symmetry": "Bu (⊥ b)", "relative_intensity": 16, "raman_active": false, "kinetic_energy": "O 67%, Al 32%"}, {"frequency_cm-1": 764, "symmetry": "Ag", "relative_intensity": null, "raman_active": true, "kinetic_energy": "O 76%, Al 23%"}, {"frequency_cm-1": 783, "symmetry": "Ag", "relative_intensity": null, "raman_active": true, "kinetic_energy": "O 70%, Al 28%"}, {"frequency_cm-1": 812, "symmetry": "Bg", "relative_intensity": null, "raman_active": true, "kinetic_energy": "O 82%, Al 18%"}, {"frequency_cm-1": 813, "symmetry": "Bu (⊥ b)", "relative_intensity": 92, "raman_active": false, "kinetic_energy": "O 70%, Al 30%"}, {"frequency_cm-1": 820, "symmetry": "Ag", "relative_intensity": null, "raman_active": true, "kinetic_energy": "O 71%, Al 29%"}, {"frequency_cm-1": 821, "symmetry": "Au (∥ b)", "relative_intensity": 100, "raman_active": false, "kinetic_energy": "O 76%, Al 18%"}, {"frequency_cm-1": 828, "symmetry": "Bu (⊥ b)", "relative_intensity": 11, "raman_active": false, "kinetic_energy": "O 92%", "motion": "stretches Si–O"}, {"frequency_cm-1": 840, "symmetry": "Ag", "relative_intensity": null, "raman_active": true, "kinetic_energy": "O 93%", "motion": "stretches Si–O"}, {"frequency_cm-1": 854, "symmetry": "Bg", "relative_intensity": null, "raman_active": true, "kinetic_energy": "O 56%, Si 44%", "motion": "stretches Si–O"}, {"frequency_cm-1": 869, "symmetry": "Bu (⊥ b)", "relative_intensity": 88, "raman_active": false, "kinetic_energy": "O 59%, Si 41%", "motion": "stretches Si–O"}, {"frequency_cm-1": 912, "symmetry": "Au (∥ b)", "relative_intensity": 19, "raman_active": false, "kinetic_energy": "O 58%, Si 36%", "motion": "stretches Si–O"}, {"frequency_cm-1": 916, "symmetry": "Ag", "relative_intensity": null, "raman_active": true, "kinetic_energy": "O 64%, Si 36%", "motion": "stretches Si–O"}, {"frequency_cm-1": 940, "symmetry": "Bu (⊥ b)", "relative_intensity": 78, "raman_active": false, "kinetic_energy": "O 64%, Si 35%", "motion": "stretches Si–O"}, {"frequency_cm-1": 945, "symmetry": "Ag", "relative_intensity": null, "raman_active": true, "kinetic_energy": "O 59%, Si 40%", "motion": "stretches Si–O"}]}, "ground_state": {"method": "r²SCAN+U", "program": "dft", "energy_above_hull_meV_per_atom": 0, "magnetic_order": "ferrimagnetic", "kind_of_order_is_decided_in_this_method": false}, "notes_on_the_results": {"notes": ["The second strongest line, at 813 cm⁻¹, is 92% as strong as the strongest, so a small error could make them change places.", "The Born charges, as means over directions and each element's atoms, are 2.29 for Mn, 2.78 for Al, 4.34 for Sb, 3.22 for Si and −2.00 for O. A line's dipole needn't follow from the mean Born charges, since their principal values run from 1.80 to 2.88 for Mn and from −2.48 to −1.46 for O.", "The remaining notes are on the crystal's structure and ground state.", "The magnetic order is undecided, since most of the net moment is that of Mn spins, alone or in chains or layers, on which the other spins' couplings largely cancel, and no order was obtained that differs only in that these alternate."]}, "run_times": {"this_property": ["r²SCAN+U finite-difference Γ-point phonons with their ground state (49 atoms, 36 k-points, spin-polarised): 2.2 h on 16 vCPUs (Intel Xeon).", "r²SCAN+U single point with Berry-phase polarisation, 148 runs (49 atoms, 144 k-points, spin-polarised): 1.9 to 14 min each on 16 vCPUs, summing to 13 h.", "HSE06 single point (49 atoms, 10 k-points, spin-polarised): 2.8 min on 16 vCPUs (Intel Xeon).", "HSE06 DFPT permittivity and Born charges with their ground state (49 atoms, 10 k-points, further k-points of its own for the field's response, spin-polarised): 31 min on 32 vCPUs (Intel Xeon).", "Together these used 265 vCPU-hours."]}}